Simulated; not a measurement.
{"step": "PtF4* → PtF3* + F*", "face": "PtSi(011)", "about": "Part of a network of reactions for the thermal atomic layer deposition of PtSi on itself. The slab was cut from the crystal at rev-vdW-DF2's lattice (a = 5.657, b = 3.626, c = 5.967 Å), and is 8.2 Å thick, with its lowest 50% of atoms held and Si outermost. In rev-vdW-DF2 it had the lowest surface energy of 37 endings of 9 low-index faces that aren't polar, each in its smallest cell, at chemical potentials midway between those of the film's equilibria with its two neighbouring solids. In rev-vdW-DF2's tests of this slab with Cl, CO and an adatom, a finer k-mesh than the energies' moved an energy of adsorption by up to 0.02 eV (1.4%), and more held layers by 0.11 eV (9.7%), where the percentages are of those energies' mean size.", "method": "Plane-wave PAW DFT in our DFT code. rev-vdW-DF2 made the structures and vibrations, from starts that learned potentials proposed, and r²SCAN+rVV10, optB88-vdW and RPBE are single points on those structures. optB88-vdW is close kin to rev-vdW-DF2, so their agreement shows little, and RPBE has no dispersion, so it binds large fragments too weakly. A star marks what is adsorbed. Each fragment is alone in its cell on a clean face, where a film that grows is crowded and rough. Energies are electronic, with no zero-point energy unless they say so. The slab is Pt48Si48, with its lowest 48 atoms held, in a cell of 1.58 nm² by 25 Å, with a dipole correction. Its k-mesh is 2×2 shifted for structures and 2×2 shifted for energies, which are extrapolated from a Gaussian smearing of 0.2 eV. Each energy had a search for lower electronic states. rev-vdW-DF2's also tested for a magnet, and the other methods have spin only where it found one. Wavenumbers are with the slab held still, so by the reduced mass the stretch of a bond to one of its atoms is too low, by up to about half where that atom is much the lighter. Reactants and products are each at their lowest found, and apart, from runs that aren't among those timed here. Atoms count as bonded within 1.22 times the sum of their covalent radii plus 0.1 Å, and hollows of different stacking aren't told apart.", "search": "The learned potential PET-MAD began 18 scans and 40 guesses with the bonds half made, and refined the lowest, which it also tried at 24 other places. Another learned potential climbed from 32 copies of the lowest tops. DFT tried 3 of the lowest paths, and a lower one may exist. Moves between sites and conformers are taken to be faster than the step. One calculator jumped between all these structures, which is the likely cause of any warning on its trajectory's energy.", "known_errors": ["Against 15 barriers of small molecules on Ru, Rh, Ir and NiAl, derived from measurements (three are those of functionals that match molecular beams, one of them RPBE), the mean absolute error was 0.41 eV (46% of the mean size) in rev-vdW-DF2, 0.50 (55%) in r²SCAN+rVV10, 0.35 (39%) in optB88-vdW and 0.16 (18%) in RPBE. On average rev-vdW-DF2 put the 7 from the gas 0.56 eV (77%) too low, the 5 splittings on the surface 0.29 eV (31%) too low and the 3 recombinations 0.28 eV (22%) too high. In rev-vdW-DF2, 29 differences between them of over 0.2 eV (0.87 on average) were 58% off, and 86% had the right sign. So rev-vdW-DF2 missed our pass mark (0.2 eV and 25%, with differences under 50% off and 85% right in sign). RPBE met it. Trends between faces are barely tested. No measured case had a halogen, a precursor or a large ligand, or was on Mo or a silicide.", "In all 26 whole reactions that were checked against tabulated enthalpies (of metal halides, carbonyls and RuO₄), all four methods put the way from the gaseous precursor to the film too far uphill, by a mean 1.6 to 1.9 eV a molecule (47% to 57% of the mean size). Their spread doesn't show this error, and how it's shared among the steps is unknown.", "A random 162 steps were searched again on PET-MAD alone, about three times as hard and from another seed. In rev-vdW-DF2 its top was over 0.1 eV lower (about 14% of a typical barrier) in 24, and that much higher in 11. Only 10 of the lower ones were converged saddles that lead to the products, and those were at most 0.5 eV lower.", "As a test of the program alone, VASP made r²SCAN+rVV10 single points on the same structures for 1099 steps of smaller fragments without spin. Its barriers differed from our DFT code's by a mean 0.004 eV (0.6% of their mean size), and by at most 0.03."], "outcome": "The top is a saddle that was converged on DFT's forces, with a negative curvature along its mode. DFT relaxations from its two sides gave the structures before and after it. Those could stop at 0.05 eV/Å, so either may be a shelf and no true minimum.", "top_above_the_reactants_eV": {"rev-vdW-DF2": 0.06, "r²SCAN+rVV10": 0.14, "optB88-vdW": 0.05, "RPBE": 0.16, "range": "0.11 eV, 107% of their mean size (0.09 eV without RPBE)"}, "reaction_energy_eV": {"rev-vdW-DF2": -1.56, "r²SCAN+rVV10": -1.57, "optB88-vdW": -1.54, "RPBE": -1.74, "range": "0.20 eV, 12% of their mean size (0.03 eV without RPBE)", "signs": "agree"}, "rates": {"about": "By transition-state theory, at kT/h over the highest in free energy of the top and the two sides, with no tunnelling, diffusion or count of equivalent paths. Where two fragments meet, a constant is per site, and is to be multiplied by both coverages. The adsorbate's atoms vibrate harmonically on a rigid slab, with imaginary modes and those under 50 cm⁻¹ raised to that, which understates the entropy of what is loosely bound.", "°C": [200, 300, 400], "forward": {"rev-vdW-DF2_zero_point_change_to_the_top_eV": -0.03, "rev-vdW-DF2_prefactor_over_the_top_at_300_°C_per_s": "4.6e+12", "log10_rate_constant_per_s": {"rev-vdW-DF2": [12.2, 12.3, 12.4], "r²SCAN+rVV10": [11.4, 11.7, 11.9], "optB88-vdW": [12.4, 12.5, 12.5], "RPBE": [11.3, 11.5, 11.7], "range": [1.1, 1.0, 0.8], "range_without_RPBE": [1.0, 0.8, 0.6]}}, "backward": {"rev-vdW-DF2_zero_point_change_to_the_top_eV": -0.01, "rev-vdW-DF2_prefactor_over_the_top_at_300_°C_per_s": "1.4e+12", "log10_rate_constant_per_s": {"rev-vdW-DF2": [-5.1, -2.0, 0.1], "r²SCAN+rVV10": [-6.0, -2.8, -0.6], "optB88-vdW": [-4.7, -1.8, 0.3], "RPBE": [-8.0, -4.5, -2.0], "range": [3.3, 2.7, 2.3], "range_without_RPBE": [1.3, 1.0, 0.9]}}}, "in_rev-vdW-DF2": {"apart": {"PtF4*": "Pt to 1 Pt; F to 1 Si (×2)", "PtF3*": "Pt to 1 Pt and 1 Si; F to 1 Si", "F*": "F to 1 Si"}, "along_the_path": {"before": {"eV_against_the_top_on_the_structures_mesh": -0.06, "parting_Pt1–F4_Å": 2.21, "bonded": "Pt to 1 Pt; F to 1 Si (×2)"}, "top": {"eV_against_the_top_on_the_structures_mesh": 0.0, "parting_Pt1–F4_Å": 2.3, "bonded": "Pt to 1 Pt; F to 1 Si (×2)"}, "after": {"eV_against_the_top_on_the_structures_mesh": -4.63, "parting_Pt1–F4_Å": 4.44, "bonded": "Pt to 3 Pt and 2 Si; F to 1 Si (×3)"}}, "at_the_top": {"bonds_to_the_slab_Å": {"Pt1–Pt(s)": [2.76], "F2–Si(s)": [1.7], "F4–Si(s)": [1.7]}, "own_bonds_Å": {"Pt1–F2": 2.19, "Pt1–F3": 1.95, "Pt1–F4": 2.3, "Pt1–F5": 1.93}, "bader_charge_e": -1.74, "bader_charges_e": {"Pt1": 1.0, "F2": -0.79, "F3": -0.58, "F4": -0.81, "F5": -0.55}, "work_function_eV": {"clean": 5.07, "with_it": 5.33}, "d_band_centre_of_the_bonded_atoms_when_clean_eV": -3.52, "largest_move_of_a_slab_atom_Å": 0.15, "wavenumbers_cm-1": "73i 46 70 88 107 131 134 171 194 206 273 468 476 486 514", "structure_Å": "Pt1 0.00 0.00 1.67; F2 2.01 0.85 1.52; F3 -1.86 -0.60 1.64; F4 0.92 -2.11 1.54; F5 -0.64 1.81 1.88; Pt(s) 0.45 -0.32 -1.04; Si(s) 2.42 0.88 -0.14; Si(s) 1.17 -2.47 -0.10"}}, "notes": ["Past the top further bonds part, to give PtF* + 3 F*, so the path doesn't end at the equation's products, and any backward rate follows only from detailed balance."], "run_times": ["a search for a fragment's poses with the learned potential PET-MAD (101 atoms): 409 s on 16 vCPUs (AMD EPYC).", "a search for a step's saddles with the learned potential PET-MAD (101 atoms): 1,126 s on 16 vCPUs (AMD EPYC).", "rev-vdW-DF2 search for a saddle and its ends in our DFT code, with the learned potential PET-MAD choosing the steps, 2 runs (101 atoms): 801 to 1,664 s each on 16 vCPUs (AMD EPYC).", "rev-vdW-DF2 relaxation of a slab in our DFT code (96 atoms): 43 s on 16 vCPUs (AMD EPYC).", "rev-vdW-DF2 single point on a slab in our DFT code, with a search for lower electronic states, 3 runs (96 to 101 atoms): 25 to 295 s each on 16 vCPUs (AMD EPYC).", "r²SCAN+rVV10 single point on a slab in our DFT code, with a search for lower electronic states, 2 runs (96 to 101 atoms): 137 to 179 s each on 16 vCPUs (AMD EPYC).", "optB88-vdW single point on a slab in our DFT code, with a search for lower electronic states, 2 runs (96 to 101 atoms): 42 to 45 s each on 16 vCPUs (AMD EPYC).", "RPBE single point on a slab in our DFT code, with a search for lower electronic states, 2 runs (96 to 101 atoms): 23 to 25 s each on 16 vCPUs (AMD EPYC).", "searches for saddles and their ends with a learned potential, and not DFT (101 atoms): 36 s on one shared H100.", "rev-vdW-DF2 force constants of an adsorbate by finite differences in our DFT code (101 atoms): 497 s on 16 vCPUs (AMD EPYC)."]}